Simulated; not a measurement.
{"formula": "KTlGeTe2S", "space_group": "C2/m", "property": "Bader charges", "method": {"name": "r²SCAN+rVV10, with Bader's analysis of the density", "program": "our DFT code", "known_error": "In our tests on over 100 crystals, our DFT code's and VASP's mean charges of an element differed by 0.01 e in the median, and by about 0.3 e at most, in perchlorates, where our DFT code's match a calculation with all the electrons."}, "notes": ["Sites are numbered by element in the order of the structure's list, and are given only where an element's atoms differ by 0.05 e or more.", "A Bader charge is not an oxidation state: in a salt it's usually smaller, and in an alloy it also counts how the atoms share the space.", "Our own script averages the atoms' charges, and gives any maximum of the density on a bond between two like atoms of a non-metal or metalloid to those atoms.", "The values leave out spin–orbit coupling.", "The remaining notes are on the crystal's structure and ground state.", "The gap in r²SCAN+rVV10 is typically 20 to 30% too narrow, by our tests."], "values": {"mean_charges_e": {"K": 0.82, "Tl": 0.46, "Ge": 0.86, "Te": -0.62, "S": -0.9}, "charges_of_unlike_sites_e": {"Te1": -0.56, "Te2": -0.67}, "mean_basin_volumes_Å3": {"K": 23.1, "Tl": 32.5, "Ge": 16.7, "Te": 46.5, "S": 32.1}}, "structure": {"cell": {"a": 13.742, "b": 6.929, "c": 10.213, "beta": 125.71}, "sites": [["K", "4i", 0.243, 0, 0.854], ["Tl", "4i", 0.39, 0, 0.6148], ["Ge", "4i", 0.1067, 0, 0.1795], ["Te", "4i", 0.0871, 0, 0.4108], ["Te", "4i", 0.3185, 0, 0.253], ["S", "4g", 0, 0.2445, 0]], "relaxed_in": "r²SCAN+rVV10", "starting_structure": "a calculated one from the Open Quantum Materials Database"}, "ground_state": {"method": "r²SCAN+rVV10", "program": "our DFT code", "energy_above_hull_meV_per_atom": 24, "magnetic_order": "none"}, "notes_on_the_results": {"notes": ["The remaining notes are on the crystal's structure and ground state.", "The crystal's relaxation began in space group P-1 with 12 atoms in the primitive cell, and ended within 0.03 Å of the higher symmetry of space group C2/m."]}, "run_times": {"this_property": ["Our DFT code, r²SCAN+rVV10 single point with Bader charges (12 atoms, 120 k-points): 9 s on 16 vCPUs (AMD EPYC)."]}}